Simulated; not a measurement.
{"formula": "IrAs2", "space_group": "P2_1/c", "property": "the band gap in LAK, TASK, mTASK or HLE17, semilocal stand-ins for a hybrid", "method": {"name": "a meta-GGA made for gaps, starting from the crystal as relaxed in r²SCAN", "program": "VASP 6.6.1", "settings": {"functional": "TASK"}, "run_in": "TASK", "in_general": "Each meta-GGA is self-consistent on the ground state's structure and magnetic order, without spin–orbit coupling. Against measured gaps, our mean signed errors for s–p semiconductors and for insulators over 4.5 eV were: TASK +0.1 and −0.5 eV, mTASK +0.4 and +0.5, LAK −0.2 and −2.4, HLE17 −0.3 and −1.7, and r²SCAN −0.6 and −2.5. All were low for oxides with empty d shells, and TASK averaged −0.7 in oxides and fluorides. VASP gives the levels, and our own scripts find the band edges. Any check in GPAW calls Libxc through a wrapper of our own for LAK and HLE17, and makes some of its PAW files afresh."}, "structure": {"cell": {"a": 6.09, "b": 6.097, "c": 6.189, "beta": 112.89}, "sites": [["Ir", "4e", 0.2275, 0.0004, 0.2085], ["As", "4e", 0.1616, 0.1291, 0.8161], ["As", "4e", 0.3456, 0.6256, 0.1265]], "relaxed_in": "r²SCAN", "starting_structure": "a measured one from the Crystallography Open Database"}, "values": {"band_gap_in_TASK_in_eV": 0.97, "excess_of_the_least_direct_gap_over_the_band_gap_in_TASK_in_eV": 0.39}, "notes_on_the_results": {"notes": ["Band gap in TASK, by VASP, on the structure that r²SCAN gave: 0.97 eV, indirect, from the zone-boundary point k = (0.5, 0, 0) to Γ. The least direct gap is 1.35 eV, at a point near k = (0.44, 0.49, −0.53). Here k is in the reciprocal axes of the conventional cell.", "Band gap in r²SCAN itself, by our DFT code in the ground state: 0.91 eV, indirect, from the zone-boundary point k = (0.5, 0, 0) to Γ."]}, "run_times": {"this_calculation": ["VASP, TASK ground state and band-edge search (12 atoms, 96 k-points): 14 min on 16 vCPUs (AMD EPYC)."]}}